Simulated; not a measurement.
{"material": "amorphous La₀.₆Y₀.₄O₀.₉₁N₀.₃₉ on GaN", "family": "amorphous insulators on GaN and silicon carbide", "design": {"channel": "GaN", "host": "La", "guest": "Y", "share": 0.4, "nitrogen": 0.3}, "what": "one periodic stack of amorphous La₀.₆Y₀.₄O₀.₉₁N₀.₃₉ and GaN(0001), with two interfaces", "formula": "Ga120La26Y17H18N139O45", "method": "Quenched from the melt with the learned potential PET-MAD, and partly relaxed in r²SCAN with the channel's inner planes held. The barriers use this stack's line-up, HSE06 edges for the channel, and dielectric-dependent PBE0 edges for the vibrating glass. The channel is two mirrored halves, whose backs are capped with hydrogen and face each other across a gap.", "check_against_measurements": {"summary": "Barriers for holes were compared with 18 photoemission values from three groups, mostly of simple oxides on GaN. A change of insulator within one group's values was 0.63 eV off, against 1.03 eV for predicting no change, but among the metal oxides alone it was hardly better than predicting no change. Barriers for electrons failed the same check (1.6 eV off, no better than no change), and oxynitrides, the interface's own dipole and the other properties are unchecked.", "properties": {"barrier for holes": {"bar": "missed, with an error in a change of 0.63 eV, where 0.5 was allowed and predicting no change gives 1.03", "least_change_taken_as_resolved": "0.65 eV"}}, "failed": {"barrier for electrons": "an error in a change of 1.63 eV, against a bar of 0.50 and 1.60 for predicting no change"}}, "known_limit": "Against 12 measured cases on GaN and SiC, ten of this method's conduction edges were within about 0.8 eV, as often high as low. MgO's was about 3 eV too low, and that of an oxide of Al and Ti 1.5 eV too high. So a change in the barrier for electrons between insulators was no better than predicting none.", "caveats": ["By our own rule, a cell is partly crystallised if its cations' strongest Bragg peak is over half a perfect crystal's. Glassy ones have 0.15 to 0.4 of it, and some lie between.", "The hybrid's gaps of these glasses can miss those of real films by about 2 eV either way. Silica's is 9.9 eV against a measured 8.9 (Afanas'ev and Stesmans, 2000), and MgO's barriers on GaN are 2.3 eV for holes and 0.1 for electrons, against a measured 1.2 and 2.8 (Supardan and colleagues, 2019)."], "against_photoemission": "This very pair wasn't compared. In the check's La₂O₃ on GaN, the barrier for holes is 0.97 eV below one group's measured value. Nitrogen moves the valence edge, and this design may miss by another amount.", "quench_ps": 13.8, "partly_crystallised": false, "strongest_bragg_peak_of_the_cations": 0.258, "barriers_ev": {"electrons": 0.444, "holes": -0.501}, "r2scan_gap_at_one_k_point_ev": 1.288, "largest_force_left_ev_angstrom": 0.149, "structure_from_learned_potential": {"lattice_angstrom": [[9.567, 5.524, 0.0], [-9.567, 5.524, 0.0], [0.0, 0.0, 49.034]], "sites_fractional": [["Ga", 0.9942, 0.4857, 0.5752], ["Ga", 0.1778, 0.8231, 0.5724], ["Ga", 0.9937, 0.9913, 0.5749], ["Ga", 0.1614, 0.3189, 0.5731], ["Ga", 0.3205, 0.6813, 0.5712], ["Ga", 0.3567, 0.1752, 0.5734], ["Ga", 0.5034, 0.5181, 0.5756], ["Ga", 0.6647, 0.8509, 0.5711], ["Ga", 0.5191, 0.0016, 0.5709], ["Ga", 0.6434, 0.3204, 0.5727], ["Ga", 0.8389, 0.6631, 0.5734], ["Ga", 0.8152, 0.1475, 0.5704], ["N", 0.1473, 0.6513, 0.5565], ["N", 0.3411, 0.9973, 0.5606], ["N", 0.172, 0.1564, 0.5617], ["N", 0.3251, 0.5042, 0.5624], ["N", 0.492, 0.826, 0.5563], ["N", 0.4977, 0.3517, 0.5577], ["N", 0.675, 0.68, 0.5614], ["N", 0.8401, 0.9985, 0.5568], ["N", 0.6669, 0.1735, 0.5564], ["N", 0.8247, 0.4879, 0.5619], ["N", 0.0085, 0.8316, 0.5614], ["N", 0.9921, 0.3187, 0.5611], ["Ga", 0.1641, 0.6646, 0.5181], ["Ga", 0.3341, 0.9997, 0.5197], ["Ga", 0.1674, 0.1645, 0.5204], ["Ga", 0.333, 0.5008, 0.5207], ["Ga", 0.499, 0.8321, 0.5177], ["Ga", 0.5, 0.3361, 0.5189], ["Ga", 0.6676, 0.6681, 0.5203], ["Ga", 0.8348, 0.9998, 0.5181], ["Ga", 0.6669, 0.1682, 0.5178], ["Ga", 0.8325, 0.4977, 0.5206], ["Ga", 0.0013, 0.8335, 0.5203], ["Ga", 0.9992, 0.3321, 0.5201], ["N", 0.0, 0.5, 0.5062], ["N", 0.1667, 0.8333, 0.5062], ["N", 0.0, 0.0, 0.5062], ["N", 0.1667, 0.3333, 0.5062], ["N", 0.3333, 0.6667, 0.5062], ["N", 0.3333, 0.1667, 0.5062], ["N", 0.5, 0.5, 0.5062], ["N", 0.6667, 0.8333, 0.5062], ["N", 0.5, 0.0, 0.5062], ["N", 0.6667, 0.3333, 0.5062], ["N", 0.8333, 0.6667, 0.5062], ["N", 0.8333, 0.1667, 0.5062], ["Ga", 0.0, 0.5, 0.4663], ["Ga", 0.1667, 0.8333, 0.4663], ["Ga", 0.0, 0.0, 0.4663], ["Ga", 0.1667, 0.3333, 0.4663], ["Ga", 0.3333, 0.6667, 0.4663], ["Ga", 0.3333, 0.1667, 0.4663], ["Ga", 0.5, 0.5, 0.4663], ["Ga", 0.6667, 0.8333, 0.4663], ["Ga", 0.5, 0.0, 0.4663], ["Ga", 0.6667, 0.3333, 0.4663], ["Ga", 0.8333, 0.6667, 0.4663], ["Ga", 0.8333, 0.1667, 0.4663], ["N", 0.1667, 0.6667, 0.4532], ["N", 0.3333, 1.0, 0.4532], ["N", 0.1667, 0.1667, 0.4532], ["N", 0.3333, 0.5, 0.4532], ["N", 0.5, 0.8333, 0.4532], ["N", 0.5, 0.3333, 0.4532], ["N", 0.6667, 0.6667, 0.4532], ["N", 0.8333, 1.0, 0.4532], ["N", 0.6667, 0.1667, 0.4532], ["N", 0.8333, 0.5, 0.4532], ["N", 0.0, 0.8333, 0.4532], ["N", 1.0, 0.3333, 0.4532], ["Ga", 0.1667, 0.6667, 0.4133], ["Ga", 0.3333, 1.0, 0.4133], ["Ga", 0.1667, 0.1667, 0.4133], ["Ga", 0.3333, 0.5, 0.4133], ["Ga", 0.5, 0.8333, 0.4133], ["Ga", 0.5, 0.3333, 0.4133], ["Ga", 0.6667, 0.6667, 0.4133], ["Ga", 0.8333, 1.0, 0.4133], ["Ga", 0.6667, 0.1667, 0.4133], ["Ga", 0.8333, 0.5, 0.4133], ["Ga", 0.0, 0.8333, 0.4133], ["Ga", 1.0, 0.3333, 0.4133], ["N", 0.0, 0.5, 0.4003], ["N", 0.1667, 0.8333, 0.4003], ["N", 0.0, 0.0, 0.4003], ["N", 0.1667, 0.3333, 0.4003], ["N", 0.3333, 0.6667, 0.4003], ["N", 0.3333, 0.1667, 0.4003], ["N", 0.5, 0.5, 0.4003], ["N", 0.6667, 0.8333, 0.4003], ["N", 0.5, 0.0, 0.4003], ["N", 0.6667, 0.3333, 0.4003], ["N", 0.8333, 0.6667, 0.4003], ["N", 0.8333, 0.1667, 0.4003], ["Ga", 0.0, 0.5, 0.3603], ["Ga", 0.1667, 0.8333, 0.3603], ["Ga", 0.0, 0.0, 0.3603], ["Ga", 0.1667, 0.3333, 0.3603], ["Ga", 0.3333, 0.6667, 0.3603], ["Ga", 0.3333, 0.1667, 0.3603], ["Ga", 0.5, 0.5, 0.3603], ["Ga", 0.6667, 0.8333, 0.3603], ["Ga", 0.5, 0.0, 0.3603], ["Ga", 0.6667, 0.3333, 0.3603], ["Ga", 0.8333, 0.6667, 0.3603], ["Ga", 0.8333, 0.1667, 0.3603], ["N", 0.1667, 0.6667, 0.3473], ["N", 0.3333, 1.0, 0.3473], ["N", 0.1667, 0.1667, 0.3473], ["N", 0.3333, 0.5, 0.3473], ["N", 0.5, 0.8333, 0.3473], ["N", 0.5, 0.3333, 0.3473], ["N", 0.6667, 0.6667, 0.3473], ["N", 0.8333, 1.0, 0.3473], ["N", 0.6667, 0.1667, 0.3473], ["N", 0.8333, 0.5, 0.3473], ["N", 0.0, 0.8333, 0.3473], ["N", 1.0, 0.3333, 0.3473], ["H", 0.3333, 1.0, 0.3265], ["H", 0.1667, 0.1667, 0.3265], ["H", 0.3333, 0.5, 0.3265], ["H", 0.5, 0.8333, 0.3265], ["H", 0.6667, 0.6667, 0.3265], ["H", 0.6667, 0.1667, 0.3265], ["H", 0.8333, 0.5, 0.3265], ["H", 0.0, 0.8333, 0.3265], ["H", 1.0, 0.3333, 0.3265], ["Ga", 0.9895, 0.4956, 0.9953], ["Ga", 0.1668, 0.8261, 0.0006], ["Ga", 0.0115, 0.0003, 0.9984], ["Ga", 0.1739, 0.3364, 0.9969], ["Ga", 0.3307, 0.6626, 0.9998], ["Ga", 0.3291, 0.1637, 0.0106], ["Ga", 0.5024, 0.5004, 0.9992], ["Ga", 0.667, 0.8317, 0.0088], ["Ga", 0.5091, 0.0138, 0.9987], ["Ga", 0.6725, 0.3369, 0.0034], ["Ga", 0.8359, 0.682, 0.9993], ["Ga", 0.8411, 0.1592, 0.9954], ["N", 0.1617, 0.6566, 0.0125], ["N", 0.3356, 0.9976, 0.0135], ["N", 0.1656, 0.171, 0.0145], ["N", 0.3365, 0.4995, 0.0126], ["N", 0.4997, 0.8387, 0.0121], ["N", 0.499, 0.3327, 0.0144], ["N", 0.6625, 0.6627, 0.0151], ["N", 0.8406, 0.9973, 0.0128], ["N", 0.6786, 0.169, 0.0128], ["N", 0.8353, 0.5108, 0.013], ["N", 0.0074, 0.8371, 0.014], ["N", 0.0022, 0.3322, 0.0097], ["Ga", 0.1645, 0.6636, 0.0523], ["Ga", 0.3333, 0.9965, 0.0541], ["Ga", 0.1633, 0.1677, 0.0542], ["Ga", 0.3332, 0.499, 0.0524], ["Ga", 0.4975, 0.8336, 0.0535], ["Ga", 0.5023, 0.3361, 0.0545], ["Ga", 0.6666, 0.6639, 0.0544], ["Ga", 0.837, 0.003, 0.0534], ["Ga", 0.6692, 0.1664, 0.0527], ["Ga", 0.8361, 0.503, 0.0526], ["Ga", 0.0007, 0.8338, 0.0531], ["Ga", 0.0003, 0.3341, 0.0508], ["N", 0.0, 0.5, 0.066], ["N", 0.1667, 0.8333, 0.066], ["N", 0.0, 0.0, 0.066], ["N", 0.1667, 0.3333, 0.066], ["N", 0.3333, 0.6667, 0.066], ["N", 0.3333, 0.1667, 0.066], ["N", 0.5, 0.5, 0.066], ["N", 0.6667, 0.8333, 0.066], ["N", 0.5, 0.0, 0.066], ["N", 0.6667, 0.3333, 0.066], ["N", 0.8333, 0.6667, 0.066], ["N", 0.8333, 0.1667, 0.066], ["Ga", 0.0, 0.5, 0.1059], ["Ga", 0.1667, 0.8333, 0.1059], ["Ga", 0.0, 0.0, 0.1059], ["Ga", 0.1667, 0.3333, 0.1059], ["Ga", 0.3333, 0.6667, 0.1059], ["Ga", 0.3333, 0.1667, 0.1059], ["Ga", 0.5, 0.5, 0.1059], ["Ga", 0.6667, 0.8333, 0.1059], ["Ga", 0.5, 0.0, 0.1059], ["Ga", 0.6667, 0.3333, 0.1059], ["Ga", 0.8333, 0.6667, 0.1059], ["Ga", 0.8333, 0.1667, 0.1059], ["N", 0.1667, 0.6667, 0.119], ["N", 0.3333, 1.0, 0.119], ["N", 0.1667, 0.1667, 0.119], ["N", 0.3333, 0.5, 0.119], ["N", 0.5, 0.8333, 0.119], ["N", 0.5, 0.3333, 0.119], ["N", 0.6667, 0.6667, 0.119], ["N", 0.8333, 1.0, 0.119], ["N", 0.6667, 0.1667, 0.119], ["N", 0.8333, 0.5, 0.119], ["N", 0.0, 0.8333, 0.119], ["N", 1.0, 0.3333, 0.119], ["Ga", 0.1667, 0.6667, 0.1589], ["Ga", 0.3333, 1.0, 0.1589], ["Ga", 0.1667, 0.1667, 0.1589], ["Ga", 0.3333, 0.5, 0.1589], ["Ga", 0.5, 0.8333, 0.1589], ["Ga", 0.5, 0.3333, 0.1589], ["Ga", 0.6667, 0.6667, 0.1589], ["Ga", 0.8333, 1.0, 0.1589], ["Ga", 0.6667, 0.1667, 0.1589], ["Ga", 0.8333, 0.5, 0.1589], ["Ga", 0.0, 0.8333, 0.1589], ["Ga", 1.0, 0.3333, 0.1589], ["N", 0.0, 0.5, 0.172], ["N", 0.1667, 0.8333, 0.172], ["N", 0.0, 0.0, 0.172], ["N", 0.1667, 0.3333, 0.172], ["N", 0.3333, 0.6667, 0.172], ["N", 0.3333, 0.1667, 0.172], ["N", 0.5, 0.5, 0.172], ["N", 0.6667, 0.8333, 0.172], ["N", 0.5, 0.0, 0.172], ["N", 0.6667, 0.3333, 0.172], ["N", 0.8333, 0.6667, 0.172], ["N", 0.8333, 0.1667, 0.172], ["Ga", 0.0, 0.5, 0.2119], ["Ga", 0.1667, 0.8333, 0.2119], ["Ga", 0.0, 0.0, 0.2119], ["Ga", 0.1667, 0.3333, 0.2119], ["Ga", 0.3333, 0.6667, 0.2119], ["Ga", 0.3333, 0.1667, 0.2119], ["Ga", 0.5, 0.5, 0.2119], ["Ga", 0.6667, 0.8333, 0.2119], ["Ga", 0.5, 0.0, 0.2119], ["Ga", 0.6667, 0.3333, 0.2119], ["Ga", 0.8333, 0.6667, 0.2119], ["Ga", 0.8333, 0.1667, 0.2119], ["N", 0.1667, 0.6667, 0.2249], ["N", 0.3333, 1.0, 0.2249], ["N", 0.1667, 0.1667, 0.2249], ["N", 0.3333, 0.5, 0.2249], ["N", 0.5, 0.8333, 0.2249], ["N", 0.5, 0.3333, 0.2249], ["N", 0.6667, 0.6667, 0.2249], ["N", 0.8333, 1.0, 0.2249], ["N", 0.6667, 0.1667, 0.2249], ["N", 0.8333, 0.5, 0.2249], ["N", 0.0, 0.8333, 0.2249], ["N", 1.0, 0.3333, 0.2249], ["H", 0.3333, 1.0, 0.2457], ["H", 0.1667, 0.1667, 0.2457], ["H", 0.3333, 0.5, 0.2457], ["H", 0.5, 0.8333, 0.2457], ["H", 0.6667, 0.6667, 0.2457], ["H", 0.6667, 0.1667, 0.2457], ["H", 0.8333, 0.5, 0.2457], ["H", 0.0, 0.8333, 0.2457], ["H", 1.0, 0.3333, 0.2457], ["N", 0.3527, 0.2286, 0.7638], ["La", 0.1709, 0.2902, 0.7632], ["La", 0.0157, 0.3743, 0.6835], ["La", 0.4659, 0.7847, 0.6879], ["O", 0.8406, 0.5259, 0.7447], ["La", 0.0518, 0.5979, 0.8816], ["N", 0.8251, 0.7426, 0.9636], ["Y", 0.8086, 0.5795, 0.6976], ["O", 0.7123, 0.601, 0.661], ["N", 0.7991, 0.172, 0.8216], ["Y", 0.5406, 0.7235, 0.7538], ["O", 0.0455, 0.4255, 0.779], ["N", 0.5217, 0.5632, 0.6144], ["O", 0.5856, 0.3789, 0.707], ["Y", 0.854, 0.9767, 0.8087], ["O", 0.5548, 0.7825, 0.9205], ["O", 0.3377, 0.2873, 0.6593], ["N", 0.5024, 0.2132, 0.6035], ["Y", 0.7388, 0.7497, 0.6299], ["La", 0.1304, 0.6107, 0.7439], ["O", 0.3227, 0.8359, 0.7185], ["N", 0.6554, 0.8942, 0.7862], ["N", 0.7267, 0.8776, 0.8517], ["O", 0.2742, 0.0085, 0.9212], ["La", 0.8534, 0.9711, 0.6997], ["O", 0.6436, 0.912, 0.724], ["La", 0.1076, 0.7982, 0.8156], ["La", 0.1418, 0.8585, 0.6938], ["O", 0.2727, 0.3703, 0.8169], ["O", 0.4107, 0.5358, 0.8826], ["O", 0.5388, 0.0001, 0.8697], ["N", 0.5722, 0.3456, 0.9167], ["La", 0.3858, 0.9867, 0.6278], ["O", 0.1716, 0.3579, 0.7185], ["O", 0.8452, 0.1991, 0.7132], ["O", 0.5927, 0.1724, 0.7496], ["La", 0.8601, 0.3926, 0.8063], ["La", 0.7692, 0.0957, 0.6394], ["O", 0.3248, 0.6223, 0.7696], ["N", 0.3782, 0.221, 0.8568], ["Y", 0.7404, 0.5333, 0.9426], ["Y", 0.3631, 0.4175, 0.6961], ["O", 0.3886, 0.729, 0.8337], ["La", 0.3163, 0.9967, 0.8753], ["La", 0.6603, 0.6263, 0.8161], ["O", 0.9236, 0.4628, 0.9595], ["N", 0.2741, 0.762, 0.6058], ["La", 0.5537, 0.3933, 0.6381], ["Y", 0.7468, 0.8771, 0.9437], ["La", 0.3422, 0.0078, 0.7574], ["Y", 0.4932, 0.7653, 0.8747], ["Y", 0.0413, 0.853, 0.9378], ["Y", 0.2378, 0.5502, 0.8102], ["La", 0.5462, 0.9631, 0.8204], ["La", 0.2849, 0.5275, 0.6242], ["La", 0.3656, 0.848, 0.9371], ["O", 0.5207, 0.4963, 0.9617], ["Y", 0.2631, 0.3366, 0.8639], ["N", 0.6608, 0.9979, 0.5976], ["La", 0.4172, 0.2161, 0.9476], ["N", 0.8389, 0.1105, 0.9573], ["O", 0.6451, 0.6069, 0.7669], ["O", 0.4863, 0.6218, 0.7133], ["Y", 0.8938, 0.7383, 0.7583], ["O", 0.9863, 0.1503, 0.6652], ["O", 0.5331, 0.0108, 0.6649], ["O", 0.62, 0.3815, 0.803], ["N", 0.0226, 0.6191, 0.6815], ["O", 0.2864, 0.5374, 0.6704], ["O", 0.8081, 0.3155, 0.89], ["La", 0.3785, 0.5297, 0.931], ["O", 0.1702, 0.2989, 0.611], ["O", 0.2799, 0.7301, 0.8958], ["O", 0.3542, 0.0126, 0.8062], ["N", 0.0913, 0.8155, 0.8637], ["O", 0.8627, 0.664, 0.6113], ["O", 0.1729, 0.8084, 0.9639], ["O", 0.0559, 0.5597, 0.8314], ["O", 0.3448, 0.6629, 0.9629], ["O", 0.7057, 0.8805, 0.6621], ["O", 0.9145, 0.9427, 0.9155], ["Y", 0.0428, 0.1681, 0.9331], ["O", 0.6454, 0.334, 0.967], ["La", 0.8306, 0.1362, 0.869], ["La", 0.8701, 0.7943, 0.8736], ["N", 0.1195, 0.7853, 0.7659], ["O", 0.7872, 0.2939, 0.6648], ["O", 0.0845, 0.0358, 0.9635], ["N", 0.0697, 0.2519, 0.89], ["La", 0.7606, 0.2572, 0.9374], ["La", 0.6231, 0.347, 0.8721], ["La", 0.6297, 0.1871, 0.6985], ["O", 0.7427, 0.569, 0.8545], ["O", 0.9385, 0.977, 0.6122], ["O", 0.5099, 0.0522, 0.9616], ["N", 0.8908, 0.7874, 0.8065], ["La", 0.7621, 0.1018, 0.7569], ["O", 0.028, 0.4873, 0.6129], ["Y", 0.0404, 0.6719, 0.6329], ["O", 0.2082, 0.3347, 0.9595], ["Y", 0.1288, 0.1203, 0.6383], ["Y", 0.3952, 0.2378, 0.8106], ["Y", 0.5955, 0.3857, 0.7537], ["N", 0.9168, 0.8065, 0.7138], ["N", 0.1672, 0.9254, 0.6475], ["O", 0.9648, 0.0913, 0.7699], ["O", 0.9102, 0.6575, 0.9114]]}, "structure_after_r2scan": {"lattice_angstrom": [[9.567, 5.524, 0.0], [-9.567, 5.524, 0.0], [0.0, 0.0, 49.034]], "sites_fractional": [["Ga", 0.9938, 0.4882, 0.5747], ["Ga", 0.1767, 0.8234, 0.5725], ["Ga", 0.9931, 0.9919, 0.5743], ["Ga", 0.1601, 0.32, 0.5726], ["Ga", 0.3204, 0.6828, 0.5711], ["Ga", 0.3562, 0.1775, 0.5731], ["Ga", 0.5018, 0.5189, 0.5755], ["Ga", 0.6653, 0.8528, 0.5709], ["Ga", 0.5184, 0.0018, 0.5713], ["Ga", 0.6426, 0.3217, 0.5728], ["Ga", 0.8368, 0.6646, 0.5729], ["Ga", 0.8153, 0.1483, 0.5706], ["N", 0.1472, 0.6522, 0.5563], ["N", 0.341, 0.9991, 0.5607], ["N", 0.1715, 0.1578, 0.5613], ["N", 0.324, 0.505, 0.5622], ["N", 0.492, 0.8273, 0.5563], ["N", 0.4977, 0.3531, 0.5575], ["N", 0.6735, 0.6807, 0.5611], ["N", 0.8401, 1.0, 0.5565], ["N", 0.6662, 0.1746, 0.5566], ["N", 0.8242, 0.4894, 0.5617], ["N", 0.0078, 0.8321, 0.561], ["N", 0.9913, 0.3204, 0.5609], ["Ga", 0.1641, 0.6647, 0.5181], ["Ga", 0.3343, 0.9999, 0.52], ["Ga", 0.1673, 0.1645, 0.5204], ["Ga", 0.3328, 0.5011, 0.5208], ["Ga", 0.499, 0.8324, 0.5178], ["Ga", 0.5001, 0.3364, 0.5189], ["Ga", 0.6674, 0.6684, 0.5204], ["Ga", 0.8347, 0.0, 0.518], ["Ga", 0.6668, 0.1683, 0.5181], ["Ga", 0.8322, 0.4977, 0.5207], ["Ga", 0.0015, 0.8336, 0.5204], ["Ga", 0.9987, 0.3322, 0.5202], ["N", 0.0, 0.5, 0.5062], ["N", 0.1667, 0.8333, 0.5062], ["N", 0.0, 0.0, 0.5062], ["N", 0.1667, 0.3333, 0.5062], ["N", 0.3333, 0.6667, 0.5062], ["N", 0.3333, 0.1667, 0.5062], ["N", 0.5, 0.5, 0.5062], ["N", 0.6667, 0.8333, 0.5062], ["N", 0.5, 0.0, 0.5062], ["N", 0.6667, 0.3333, 0.5062], ["N", 0.8333, 0.6667, 0.5062], ["N", 0.8333, 0.1667, 0.5062], ["Ga", 0.0, 0.5, 0.4663], ["Ga", 0.1667, 0.8333, 0.4663], ["Ga", 0.0, 0.0, 0.4663], ["Ga", 0.1667, 0.3333, 0.4663], ["Ga", 0.3333, 0.6667, 0.4663], ["Ga", 0.3333, 0.1667, 0.4663], ["Ga", 0.5, 0.5, 0.4663], ["Ga", 0.6667, 0.8333, 0.4663], ["Ga", 0.5, 0.0, 0.4663], ["Ga", 0.6667, 0.3333, 0.4663], ["Ga", 0.8333, 0.6667, 0.4663], ["Ga", 0.8333, 0.1667, 0.4663], ["N", 0.1667, 0.6667, 0.4532], ["N", 0.3333, 1.0, 0.4532], ["N", 0.1667, 0.1667, 0.4532], ["N", 0.3333, 0.5, 0.4532], ["N", 0.5, 0.8333, 0.4532], ["N", 0.5, 0.3333, 0.4532], ["N", 0.6667, 0.6667, 0.4532], ["N", 0.8333, 1.0, 0.4532], ["N", 0.6667, 0.1667, 0.4532], ["N", 0.8333, 0.5, 0.4532], ["N", 0.0, 0.8333, 0.4532], ["N", 1.0, 0.3333, 0.4532], ["Ga", 0.1667, 0.6667, 0.4133], ["Ga", 0.3333, 1.0, 0.4133], ["Ga", 0.1667, 0.1667, 0.4133], ["Ga", 0.3333, 0.5, 0.4133], ["Ga", 0.5, 0.8333, 0.4133], ["Ga", 0.5, 0.3333, 0.4133], ["Ga", 0.6667, 0.6667, 0.4133], ["Ga", 0.8333, 1.0, 0.4133], ["Ga", 0.6667, 0.1667, 0.4133], ["Ga", 0.8333, 0.5, 0.4133], ["Ga", 0.0, 0.8333, 0.4133], ["Ga", 1.0, 0.3333, 0.4133], ["N", 0.0, 0.5, 0.4003], ["N", 0.1667, 0.8333, 0.4003], ["N", 0.0, 0.0, 0.4003], ["N", 0.1667, 0.3333, 0.4003], ["N", 0.3333, 0.6667, 0.4003], ["N", 0.3333, 0.1667, 0.4003], ["N", 0.5, 0.5, 0.4003], ["N", 0.6667, 0.8333, 0.4003], ["N", 0.5, 0.0, 0.4003], ["N", 0.6667, 0.3333, 0.4003], ["N", 0.8333, 0.6667, 0.4003], ["N", 0.8333, 0.1667, 0.4003], ["Ga", 0.0, 0.5, 0.3603], ["Ga", 0.1667, 0.8333, 0.3603], ["Ga", 0.0, 0.0, 0.3603], ["Ga", 0.1667, 0.3333, 0.3603], ["Ga", 0.3333, 0.6667, 0.3603], ["Ga", 0.3333, 0.1667, 0.3603], ["Ga", 0.5, 0.5, 0.3603], ["Ga", 0.6667, 0.8333, 0.3603], ["Ga", 0.5, 0.0, 0.3603], ["Ga", 0.6667, 0.3333, 0.3603], ["Ga", 0.8333, 0.6667, 0.3603], ["Ga", 0.8333, 0.1667, 0.3603], ["N", 0.1667, 0.6667, 0.3473], ["N", 0.3333, 1.0, 0.3473], ["N", 0.1667, 0.1667, 0.3473], ["N", 0.3333, 0.5, 0.3473], ["N", 0.5, 0.8333, 0.3473], ["N", 0.5, 0.3333, 0.3473], ["N", 0.6667, 0.6667, 0.3473], ["N", 0.8333, 1.0, 0.3473], ["N", 0.6667, 0.1667, 0.3473], ["N", 0.8333, 0.5, 0.3473], ["N", 0.0, 0.8333, 0.3473], ["N", 1.0, 0.3333, 0.3473], ["H", 0.3333, 1.0, 0.3265], ["H", 0.1667, 0.1667, 0.3265], ["H", 0.3333, 0.5, 0.3265], ["H", 0.5, 0.8333, 0.3265], ["H", 0.6667, 0.6667, 0.3265], ["H", 0.6667, 0.1667, 0.3265], ["H", 0.8333, 0.5, 0.3265], ["H", 0.0, 0.8333, 0.3265], ["H", 1.0, 0.3333, 0.3265], ["Ga", 0.9959, 0.4964, 0.996], ["Ga", 0.165, 0.8254, 0.0001], ["Ga", 0.0105, 0.0004, 0.9983], ["Ga", 0.1748, 0.3359, 0.9966], ["Ga", 0.3324, 0.6637, 0.9992], ["Ga", 0.3298, 0.1621, 0.0103], ["Ga", 0.5013, 0.5031, 0.0004], ["Ga", 0.6718, 0.8302, 0.0069], ["Ga", 0.5092, 0.0136, 0.998], ["Ga", 0.6726, 0.339, 0.0012], ["Ga", 0.8348, 0.6822, 0.9989], ["Ga", 0.8409, 0.1605, 0.9953], ["N", 0.1646, 0.6591, 0.0127], ["N", 0.3353, 0.9958, 0.0135], ["N", 0.1671, 0.1707, 0.0143], ["N", 0.3347, 0.5, 0.013], ["N", 0.5041, 0.8393, 0.0114], ["N", 0.4999, 0.3327, 0.0137], ["N", 0.6638, 0.6621, 0.0159], ["N", 0.8414, 0.999, 0.0128], ["N", 0.678, 0.1719, 0.0121], ["N", 0.8367, 0.5103, 0.0121], ["N", 0.0066, 0.8369, 0.0138], ["N", 0.0039, 0.331, 0.0103], ["Ga", 0.165, 0.6639, 0.0522], ["Ga", 0.3332, 0.9961, 0.0538], ["Ga", 0.1634, 0.1679, 0.0539], ["Ga", 0.3325, 0.4992, 0.0524], ["Ga", 0.4986, 0.8338, 0.0527], ["Ga", 0.5027, 0.3361, 0.054], ["Ga", 0.6668, 0.6647, 0.0546], ["Ga", 0.8364, 0.0027, 0.053], ["Ga", 0.6694, 0.1674, 0.052], ["Ga", 0.8358, 0.503, 0.0519], ["Ga", 0.0005, 0.8337, 0.0528], ["Ga", 0.0006, 0.3336, 0.0508], ["N", 0.0, 0.5, 0.066], ["N", 0.1667, 0.8333, 0.066], ["N", 0.0, 0.0, 0.066], ["N", 0.1667, 0.3333, 0.066], ["N", 0.3333, 0.6667, 0.066], ["N", 0.3333, 0.1667, 0.066], ["N", 0.5, 0.5, 0.066], ["N", 0.6667, 0.8333, 0.066], ["N", 0.5, 0.0, 0.066], ["N", 0.6667, 0.3333, 0.066], ["N", 0.8333, 0.6667, 0.066], ["N", 0.8333, 0.1667, 0.066], ["Ga", 0.0, 0.5, 0.1059], ["Ga", 0.1667, 0.8333, 0.1059], ["Ga", 0.0, 0.0, 0.1059], ["Ga", 0.1667, 0.3333, 0.1059], ["Ga", 0.3333, 0.6667, 0.1059], ["Ga", 0.3333, 0.1667, 0.1059], ["Ga", 0.5, 0.5, 0.1059], ["Ga", 0.6667, 0.8333, 0.1059], ["Ga", 0.5, 0.0, 0.1059], ["Ga", 0.6667, 0.3333, 0.1059], ["Ga", 0.8333, 0.6667, 0.1059], ["Ga", 0.8333, 0.1667, 0.1059], ["N", 0.1667, 0.6667, 0.119], ["N", 0.3333, 1.0, 0.119], ["N", 0.1667, 0.1667, 0.119], ["N", 0.3333, 0.5, 0.119], ["N", 0.5, 0.8333, 0.119], ["N", 0.5, 0.3333, 0.119], ["N", 0.6667, 0.6667, 0.119], ["N", 0.8333, 1.0, 0.119], ["N", 0.6667, 0.1667, 0.119], ["N", 0.8333, 0.5, 0.119], ["N", 0.0, 0.8333, 0.119], ["N", 1.0, 0.3333, 0.119], ["Ga", 0.1667, 0.6667, 0.1589], ["Ga", 0.3333, 1.0, 0.1589], ["Ga", 0.1667, 0.1667, 0.1589], ["Ga", 0.3333, 0.5, 0.1589], ["Ga", 0.5, 0.8333, 0.1589], ["Ga", 0.5, 0.3333, 0.1589], ["Ga", 0.6667, 0.6667, 0.1589], ["Ga", 0.8333, 1.0, 0.1589], ["Ga", 0.6667, 0.1667, 0.1589], ["Ga", 0.8333, 0.5, 0.1589], ["Ga", 0.0, 0.8333, 0.1589], ["Ga", 1.0, 0.3333, 0.1589], ["N", 0.0, 0.5, 0.172], ["N", 0.1667, 0.8333, 0.172], ["N", 0.0, 0.0, 0.172], ["N", 0.1667, 0.3333, 0.172], ["N", 0.3333, 0.6667, 0.172], ["N", 0.3333, 0.1667, 0.172], ["N", 0.5, 0.5, 0.172], ["N", 0.6667, 0.8333, 0.172], ["N", 0.5, 0.0, 0.172], ["N", 0.6667, 0.3333, 0.172], ["N", 0.8333, 0.6667, 0.172], ["N", 0.8333, 0.1667, 0.172], ["Ga", 0.0, 0.5, 0.2119], ["Ga", 0.1667, 0.8333, 0.2119], ["Ga", 0.0, 0.0, 0.2119], ["Ga", 0.1667, 0.3333, 0.2119], ["Ga", 0.3333, 0.6667, 0.2119], ["Ga", 0.3333, 0.1667, 0.2119], ["Ga", 0.5, 0.5, 0.2119], ["Ga", 0.6667, 0.8333, 0.2119], ["Ga", 0.5, 0.0, 0.2119], ["Ga", 0.6667, 0.3333, 0.2119], ["Ga", 0.8333, 0.6667, 0.2119], ["Ga", 0.8333, 0.1667, 0.2119], ["N", 0.1667, 0.6667, 0.2249], ["N", 0.3333, 1.0, 0.2249], ["N", 0.1667, 0.1667, 0.2249], ["N", 0.3333, 0.5, 0.2249], ["N", 0.5, 0.8333, 0.2249], ["N", 0.5, 0.3333, 0.2249], ["N", 0.6667, 0.6667, 0.2249], ["N", 0.8333, 1.0, 0.2249], ["N", 0.6667, 0.1667, 0.2249], ["N", 0.8333, 0.5, 0.2249], ["N", 0.0, 0.8333, 0.2249], ["N", 1.0, 0.3333, 0.2249], ["H", 0.3333, 1.0, 0.2457], ["H", 0.1667, 0.1667, 0.2457], ["H", 0.3333, 0.5, 0.2457], ["H", 0.5, 0.8333, 0.2457], ["H", 0.6667, 0.6667, 0.2457], ["H", 0.6667, 0.1667, 0.2457], ["H", 0.8333, 0.5, 0.2457], ["H", 0.0, 0.8333, 0.2457], ["H", 1.0, 0.3333, 0.2457], ["N", 0.3347, 0.2374, 0.763], ["La", 0.1507, 0.2959, 0.7628], ["La", 0.9999, 0.3773, 0.6837], ["La", 0.4524, 0.7872, 0.6884], ["O", 0.8216, 0.5327, 0.744], ["La", 0.034, 0.6062, 0.881], ["N", 0.8134, 0.7498, 0.9644], ["Y", 0.7937, 0.5832, 0.6978], ["O", 0.7093, 0.6028, 0.6597], ["N", 0.7799, 0.1767, 0.8215], ["Y", 0.5211, 0.7291, 0.7537], ["O", 0.0216, 0.4289, 0.7791], ["N", 0.5174, 0.5638, 0.614], ["O", 0.5656, 0.3849, 0.7061], ["Y", 0.8344, 0.9833, 0.8081], ["O", 0.5465, 0.7812, 0.9189], ["O", 0.3232, 0.2906, 0.6587], ["N", 0.5009, 0.2165, 0.6035], ["Y", 0.7317, 0.7517, 0.6299], ["La", 0.1091, 0.6144, 0.7443], ["O", 0.3106, 0.8391, 0.719], ["N", 0.6354, 0.9014, 0.7856], ["N", 0.707, 0.8827, 0.8507], ["O", 0.264, 0.0139, 0.9213], ["La", 0.8401, 0.9772, 0.7005], ["O", 0.63, 0.9184, 0.7238], ["La", 0.0871, 0.8059, 0.8156], ["La", 0.1279, 0.8573, 0.694], ["O", 0.2487, 0.372, 0.8167], ["O", 0.3859, 0.5372, 0.8805], ["O", 0.5221, 0.0018, 0.8694], ["N", 0.5201, 0.3764, 0.9166], ["La", 0.3669, 0.9881, 0.6277], ["O", 0.1549, 0.3548, 0.7173], ["O", 0.8273, 0.2094, 0.7131], ["O", 0.5748, 0.1815, 0.7489], ["La", 0.8388, 0.3986, 0.8071], ["La", 0.7443, 0.0936, 0.6406], ["O", 0.3034, 0.6167, 0.7694], ["N", 0.3577, 0.2242, 0.8558], ["Y", 0.7104, 0.5396, 0.9414], ["Y", 0.3513, 0.4197, 0.6963], ["O", 0.3713, 0.7326, 0.8326], ["La", 0.3011, 0.0009, 0.875], ["La", 0.6405, 0.6363, 0.8154], ["O", 0.9465, 0.4582, 0.96], ["N", 0.2755, 0.7696, 0.6046], ["La", 0.5449, 0.3926, 0.6391], ["Y", 0.7361, 0.8822, 0.9432], ["La", 0.3218, 0.0124, 0.7572], ["Y", 0.476, 0.7681, 0.8737], ["Y", 0.0307, 0.8528, 0.9372], ["Y", 0.2163, 0.5526, 0.81], ["La", 0.5249, 0.966, 0.8196], ["La", 0.278, 0.5239, 0.6247], ["La", 0.3557, 0.8474, 0.9369], ["O", 0.5166, 0.5106, 0.9634], ["Y", 0.2384, 0.3366, 0.8634], ["N", 0.6624, 0.9989, 0.5971], ["La", 0.402, 0.2188, 0.9479], ["N", 0.8346, 0.114, 0.9572], ["O", 0.6295, 0.6163, 0.7662], ["O", 0.4731, 0.6238, 0.7136], ["Y", 0.8757, 0.7452, 0.758], ["O", 0.9674, 0.1549, 0.664], ["O", 0.5143, 0.0115, 0.6645], ["O", 0.6004, 0.3878, 0.802], ["N", 0.0098, 0.6216, 0.6818], ["O", 0.279, 0.5431, 0.6701], ["O", 0.7795, 0.3244, 0.8899], ["La", 0.3746, 0.5266, 0.9294], ["O", 0.1633, 0.2979, 0.6102], ["O", 0.2659, 0.7397, 0.8952], ["O", 0.3342, 0.0194, 0.8054], ["N", 0.0744, 0.8242, 0.8641], ["O", 0.8553, 0.6656, 0.6104], ["O", 0.1594, 0.8046, 0.9634], ["O", 0.0374, 0.566, 0.8316], ["O", 0.3404, 0.6637, 0.9623], ["O", 0.6912, 0.88, 0.6622], ["O", 0.9037, 0.9437, 0.9158], ["Y", 0.037, 0.1687, 0.9329], ["O", 0.6503, 0.3463, 0.9643], ["La", 0.7996, 0.1374, 0.8685], ["La", 0.8524, 0.8029, 0.8733], ["N", 0.1008, 0.7894, 0.7658], ["O", 0.7654, 0.2999, 0.6642], ["O", 0.0791, 0.0346, 0.9633], ["N", 0.0471, 0.2549, 0.8908], ["La", 0.7806, 0.2769, 0.937], ["La", 0.595, 0.3629, 0.8736], ["La", 0.6111, 0.193, 0.6986], ["O", 0.7224, 0.578, 0.8542], ["O", 0.9358, 0.9764, 0.611], ["O", 0.5032, 0.0514, 0.9614], ["N", 0.872, 0.7954, 0.806], ["La", 0.7447, 0.1116, 0.7571], ["O", 0.0271, 0.4955, 0.6123], ["Y", 0.0256, 0.6712, 0.6337], ["O", 0.2097, 0.3297, 0.9593], ["Y", 0.1121, 0.1211, 0.6385], ["Y", 0.3764, 0.2442, 0.8099], ["Y", 0.5775, 0.3933, 0.7536], ["N", 0.9043, 0.812, 0.7129], ["N", 0.1489, 0.9225, 0.6475], ["O", 0.9434, 0.0913, 0.7684], ["O", 0.8864, 0.6545, 0.9117]]}, "definitions": "The barrier for holes is the channel's valence edge less the insulator's, and that for electrons is the insulator's conduction edge less the channel's. By our own rule, the glass's valence edge passes over one filled level for every 20 anions, which in oxides usually puts it 0.2 to 0.7 eV under the highest, and with nitrogen can put it further. Its conduction edge passes over up to as many empty levels that are spread over fewer than ten atoms.", "run_times": ["r²SCAN and HSE06 on the channel's crystal (4 atoms): 11 s on 16 vCPUs (Intel Xeon).", "melt, quench and vibrations of the glass with PET-MAD, 6 runs (92 atoms): 1,525 to 1,939 s each on 4 vCPUs (AMD EPYC).", "r²SCAN relaxation of the glass in the DFT code, 6 runs (92 atoms): 209 to 1,640 s each on 16 vCPUs (AMD EPYC, Intel Xeon).", "levels of the glass in the DFT code, once with HSE06 and twice with dielectric-dependent PBE0, 6 runs (92 atoms): 271 to 1,135 s each on 16 vCPUs (AMD EPYC, Intel Xeon).", "melt and quench of the insulator on the channel with PET-MAD, 10 runs (275 atoms): 902 to 1,723 s each on 16 vCPUs (AMD EPYC).", "r²SCAN relaxation of the stack in the DFT code, 10 runs (365 atoms): 651 to 1,930 s each on 16 vCPUs (AMD EPYC, Intel Xeon)."]}